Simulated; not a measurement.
{"formula": "Ca2YSbO6", "space_group": "R3", "property": "Raman spectrum", "method": {"name": "harmonic modes at Γ, from force constants, Born charges and Raman tensors by perturbation theory in r²SCAN, with Placzek's formula for a powder's areas at 532 nm and 300 K, off resonance", "program": "The DFT code, with our own scripts for the modes, their symmetries and their areas", "known_error": "In our tests on 40 insulators, half of 110 measured Raman lines were met within 1.4%, and nine in ten within 7%; the line of largest area was the one that is measured strongest in 8 of 10 crystals (whose spectra we took from memory), and no efficiency was set against a measured one."}, "notes": ["Strongest means of largest area. Widths aren't calculated, and a narrow line may stand taller.", "Only a few kinds of bond are examined in naming a mode's motion, so it may also stretch others.", "Polar modes are given at their transverse frequencies, with only the Raman area that is scattered within about 15 cm⁻¹ of those. Their longitudinal and oblique waves scatter at other frequencies, and are left out of the lines, the total and the shares.", "Stability away from Γ wasn't calculated.", "The values leave out spin–orbit coupling.", "The remaining notes are on the crystal's structure and ground state.", "The gap in r²SCAN is typically 20 to 30% too narrow, by our tests."], "values": {"lines_allowed_by_symmetry": 18, "strongest_line_cm-1": 725, "strongest_line_percent_of_area": 32, "strongest_line_efficiency_1e-9_per_cm_per_sr": 75, "total_efficiency_1e-9_per_cm_per_sr": 240, "lines": [{"frequency_cm-1": 161, "symmetry": "A", "area_percent_of_strongest": 8, "kinetic_energy_and_motion": "Ca 67%"}, {"frequency_cm-1": 181, "symmetry": "E", "area_percent_of_strongest": 3, "kinetic_energy_and_motion": "O 73%, Ca 24%"}, {"frequency_cm-1": 187, "symmetry": "A", "area_percent_of_strongest": 2, "kinetic_energy_and_motion": "Ca 80%"}, {"frequency_cm-1": 211, "symmetry": "E", "area_percent_of_strongest": 10, "kinetic_energy_and_motion": "Ca 34%, O 33%, Y 20%"}, {"frequency_cm-1": 232, "symmetry": "E", "area_percent_of_strongest": 6, "kinetic_energy_and_motion": "Y 40%, Ca 33%, O 24%"}, {"frequency_cm-1": 238, "symmetry": "A", "area_percent_of_strongest": 4, "kinetic_energy_and_motion": "Y 52%, O 24%, Ca 23%"}, {"frequency_cm-1": 248, "symmetry": "E", "area_percent_of_strongest": 24, "kinetic_energy_and_motion": "Ca 48%, O 39%"}, {"frequency_cm-1": 297, "symmetry": "E", "area_percent_of_strongest": 7, "kinetic_energy_and_motion": "O 42%, Ca 34%, Sb 18%"}, {"frequency_cm-1": 313, "symmetry": "A", "area_percent_of_strongest": 19, "kinetic_energy_and_motion": "O 87%"}, {"frequency_cm-1": 328, "symmetry": "A", "area_percent_of_strongest": 1, "kinetic_energy_and_motion": "O 63%, Sb 32%"}, {"frequency_cm-1": 350, "symmetry": "A", "area_percent_of_strongest": 8, "kinetic_energy_and_motion": "O 85%"}, {"frequency_cm-1": 368, "symmetry": "E", "area_percent_of_strongest": 8, "kinetic_energy_and_motion": "O 72%, Sb 21%"}, {"frequency_cm-1": 436, "symmetry": "A", "area_percent_of_strongest": 9, "kinetic_energy_and_motion": "O 98%"}, {"frequency_cm-1": 438, "symmetry": "E", "area_percent_of_strongest": 39, "kinetic_energy_and_motion": "O 98%"}, {"frequency_cm-1": 548, "symmetry": "E", "area_percent_of_strongest": 50, "kinetic_energy_and_motion": "O 99%; stretches Sb–O"}, {"frequency_cm-1": 589, "symmetry": "A", "area_percent_of_strongest": 10, "kinetic_energy_and_motion": "O 95%; stretches Sb–O"}, {"frequency_cm-1": 604, "symmetry": "E", "area_percent_of_strongest": 4, "kinetic_energy_and_motion": "O 95%; stretches Sb–O"}, {"frequency_cm-1": 725, "symmetry": "A", "area_percent_of_strongest": 100, "kinetic_energy_and_motion": "O 100%; stretches Sb–O"}], "optical_modes_by_where_symmetry_allows_them": {"Raman and infrared": "9A + 9E"}, "mean_electronic_permittivity": 3.64}, "structure": {"cell": {"a": 5.688, "c": 14.411}, "sites": [["Ca", "3a", 0, 0, 0], ["Ca", "3a", 0, 0, 0.4979], ["Y", "3a", 0, 0, 0.2253], ["Sb", "3a", 0, 0, 0.7195], ["O", "9b", 0.0085, 0.4051, 0.4576], ["O", "9b", 0.0816, 0.711, 0.2993]], "relaxed_in": "r²SCAN", "starting_structure": "a calculated one from the Alexandria database"}, "ground_state": {"method": "r²SCAN", "program": "dft", "energy_above_hull_meV_per_atom": 22, "magnetic_order": "none"}, "notes_on_the_results": {"notes": ["In the vibration at 725 cm⁻¹, with the largest move of an atom taken as 0.1 Å, the first-order changes of length include +0.08 to +0.10 Å for Sb–O (1.98 to 2.01 Å long, and changing most at 2.01), −0.09 to −0.08 Å for Y–O (2.19 to 2.30 Å long, and changing most at 2.19) and −0.03 to 0.00 Å for Ca–O (2.31 to 2.52 Å long, and changing most at 2.35).", "For the three strongest lines, the sites with at least 15% of the kinetic energy are: O2 (57%) and O1 (43%) in the A line at 725 cm⁻¹; O2 (58%) and O1 (41%) in the E line at 548 cm⁻¹; O2 (68%) and O1 (29%) in the E line at 438 cm⁻¹. An element's sites are numbered in the structure's order.", "The remaining notes are on the crystal's structure and ground state.", "The crystal lies 22 meV per atom above another structure of this formula, one from our own calculations in space group P2_1/c."]}, "run_times": {"this_property": ["r²SCAN DFPT Γ-point phonons, permittivity and Born charges with their ground state (10 atoms, 4×4×4 k-mesh, further k-points of its own for the field's response): 21 s on 16 vCPUs (Intel Xeon).", "r²SCAN DFPT Raman tensors and χ⁽²⁾ with their ground state (10 atoms, 3×3×3 k-mesh, 4×4×4 k-mesh for the density and further k-points of its own for the field's response): 44 s on 16 vCPUs (Intel Xeon).", "Together these used 17 vCPU-minutes."]}}